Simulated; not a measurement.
{"formula": "SrCuPuS3", "space_group": "Cmcm", "property": "Bader charges", "method": {"name": "r²SCAN, with Bader's analysis of the density", "program": "our DFT code", "known_error": "In our tests on over 100 crystals, our DFT code's and VASP's mean charges of an element differed by 0.01 e in the median, and by about 0.3 e at most, in perchlorates, where our DFT code's match a calculation with all the electrons."}, "notes": ["A Bader charge is not an oxidation state: in a salt it's usually smaller, and in an alloy it also counts how the atoms share the space.", "Our own script averages the atoms' charges, and gives any maximum of the density on a bond between two like atoms of a non-metal or metalloid to those atoms.", "The values leave out spin–orbit coupling.", "The remaining notes are on the crystal's structure and ground state.", "A partly filled 5f shell has several states in r²SCAN, and a calculation can end in one that is up to 0.1 eV per atom above the lowest, with another gap and another ranking of the magnetic orders.", "r²SCAN puts the filled 5f levels of plutonium too high and the empty ones too low, so the real gap may be much wider than r²SCAN's.", "r²SCAN can choose the wrong magnetic order, or give one to a crystal that really has none."], "caution": "The crystal's structure or ground state is in some doubt; see the notes after the results.", "values": {"mean_charges_e": {"Sr": 1.56, "Cu": 0.4, "Pu": 1.77, "S": -1.24}, "mean_basin_volumes_Å3": {"Sr": 19.1, "Cu": 13.4, "Pu": 19.8, "S": 27.9}}, "structure": {"cell": {"a": 3.984, "b": 12.991, "c": 10.497}, "sites": [["Sr", "4c", 0, 0.251, 0.25], ["Cu", "4c", 0, 0.5277, 0.25], ["Pu", "4a", 0, 0, 0], ["S", "4c", 0, 0.9239, 0.25], ["S", "8f", 0, 0.3628, 0.5759]], "relaxed_in": "r²SCAN", "starting_structure": "a calculated one from the Alexandria database"}, "ground_state": {"method": "r²SCAN", "program": "our DFT code", "energy_above_hull_meV_per_atom": 0, "magnetic_order": "ferromagnetic", "kind_of_order_is_decided_in_this_method": false}, "notes_on_the_results": {"notes": ["The remaining notes are on the crystal's structure and ground state.", "The ground state's moments on plutonium are the spins alone, without the orbital moments that spin–orbit coupling brings. The real moments on plutonium, and their order, may be quite different, or they may vanish.", "The magnetic order is undecided, since the lowest states are too close to rank with confidence.", "The gap depends on the order: in r²SCAN and on the same k-points, another state, with opposed spins and no net moment, has a gap that is 0.05 eV wider."]}, "run_times": {"this_property": ["Our DFT code, r²SCAN single point with Bader charges (12 atoms, 180 k-points, spin-polarised): 61 s on 16 vCPUs (Intel Xeon)."]}}